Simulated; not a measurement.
{"formula": "CH7N9", "space_group": "P2_1/c", "property": "electric field gradients and quadrupole couplings", "method": {"name": "r²SCAN+rVV10", "program": "dft", "known_error": "In our tests on 74 crystals, 83 quadrupole couplings of various elements lay typically 10% from the measured ones, and within 25% four times in five, though small ones can be far off."}, "notes": ["The gradients are for atoms at rest. Vzz is the tensor's principal value of largest size. A coupling is the size of eQVzz/h, for the isotope's tabulated quadrupole moment Q (Stone, IAEA, INDC(NDS)-0833, 2021). A site's number counts its element's sites in the structure's order.", "Our tests had no ²H, and no ¹⁴N in a molecule. Where water or a CH₃, NH₃ or NH₄ group turns, a measured coupling is an average, and can be far smaller.", "The remaining notes are on the crystal's structure and ground state.", "In a crystal of molecules, the gap in r²SCAN+rVV10 was typically 35 to 45% narrower than by G₀W₀ in our tests."], "values": {"sites": {"C": {"Vzz_1e21_V_per_m2": 2.58, "asymmetry": 0.12}, "H1": {"Vzz_1e21_V_per_m2": 3.06, "asymmetry": 0.21, "isotope": "2H", "quadrupole_coupling_size_MHz": 0.212, "highest_NQR_line_MHz": 0.17}, "H2": {"Vzz_1e21_V_per_m2": 3.38, "asymmetry": 0.15, "isotope": "2H", "quadrupole_coupling_size_MHz": 0.233, "highest_NQR_line_MHz": 0.184}, "H3": {"Vzz_1e21_V_per_m2": 3.46, "asymmetry": 0.18, "isotope": "2H", "quadrupole_coupling_size_MHz": 0.239, "highest_NQR_line_MHz": 0.19}, "H4": {"Vzz_1e21_V_per_m2": 3.56, "asymmetry": 0.18, "isotope": "2H", "quadrupole_coupling_size_MHz": 0.246, "highest_NQR_line_MHz": 0.196}, "H5": {"Vzz_1e21_V_per_m2": 3.25, "asymmetry": 0.21, "isotope": "2H", "quadrupole_coupling_size_MHz": 0.225, "highest_NQR_line_MHz": 0.18}, "H6": {"Vzz_1e21_V_per_m2": 3.46, "asymmetry": 0.17, "isotope": "2H", "quadrupole_coupling_size_MHz": 0.239, "highest_NQR_line_MHz": 0.19}, "H7": {"Vzz_1e21_V_per_m2": 2.96, "asymmetry": 0.27, "isotope": "2H", "quadrupole_coupling_size_MHz": 0.205, "highest_NQR_line_MHz": 0.168}, "N1": {"Vzz_1e21_V_per_m2": -8.02, "asymmetry": 0.44, "Vzz_axis": "at 89° to the line to its nearest atom, an H", "isotope": "14N", "quadrupole_coupling_size_MHz": 3.96, "highest_NQR_line_MHz": 3.41}, "N2": {"Vzz_1e21_V_per_m2": -8.17, "asymmetry": 0.38, "Vzz_axis": "at 89° to the line to its nearest atom, an H", "isotope": "14N", "quadrupole_coupling_size_MHz": 4.04, "highest_NQR_line_MHz": 3.41}, "N3": {"Vzz_1e21_V_per_m2": -12.1, "asymmetry": 0.76, "Vzz_axis": "at 64° to the line to its nearest atom, an H", "isotope": "14N", "quadrupole_coupling_size_MHz": 5.96, "highest_NQR_line_MHz": 5.6}, "N4": {"Vzz_1e21_V_per_m2": -11.6, "asymmetry": 0.5, "Vzz_axis": "at 89° to the line to its nearest atom, an H", "isotope": "14N", "quadrupole_coupling_size_MHz": 5.75, "highest_NQR_line_MHz": 5.03}, "N5": {"Vzz_1e21_V_per_m2": -8.54, "asymmetry": 0.47, "Vzz_axis": "at 54° to its shortest bond (to N)", "isotope": "14N", "quadrupole_coupling_size_MHz": 4.22, "highest_NQR_line_MHz": 3.67}, "N6": {"Vzz_1e21_V_per_m2": -8.7, "asymmetry": 0.43, "Vzz_axis": "at 54° to its shortest bond (to N)", "isotope": "14N", "quadrupole_coupling_size_MHz": 4.3, "highest_NQR_line_MHz": 3.69}, "N7": {"Vzz_1e21_V_per_m2": -8.61, "asymmetry": 0.46, "Vzz_axis": "at 54° to its shortest bond (to N)", "isotope": "14N", "quadrupole_coupling_size_MHz": 4.25, "highest_NQR_line_MHz": 3.68}, "N8": {"Vzz_1e21_V_per_m2": -8.59, "asymmetry": 0.46, "Vzz_axis": "at 54° to its shortest bond (to N)", "isotope": "14N", "quadrupole_coupling_size_MHz": 4.24, "highest_NQR_line_MHz": 3.67}, "N9": {"Vzz_1e21_V_per_m2": -8.58, "asymmetry": 0.46, "Vzz_axis": "at 54° to its shortest bond (to N)", "isotope": "14N", "quadrupole_coupling_size_MHz": 4.24, "highest_NQR_line_MHz": 3.67}}}, "structure": {"cell": {"a": 8.169, "b": 6.81, "c": 12.659, "beta": 118.65}, "sites": [["C", "4e", 0.0557, 0.0989, 0.3998], ["H", "4e", 0.0238, 0.1833, 0.6435], ["H", "4e", 0.133, 0.6821, 0.6872], ["H", "4e", 0.1899, 0.028, 0.0466], ["H", "4e", 0.2126, 0.5804, 0.2339], ["H", "4e", 0.2109, 0.6505, 0.9682], ["H", "4e", 0.266, 0.0178, 0.9479], ["H", "4e", 0.3148, 0.1566, 0.5376], ["N", "4e", 0.0853, 0.5935, 0.9085], ["N", "4e", 0.1077, 0.6716, 0.1809], ["N", "4e", 0.167, 0.0783, 0.9649], ["N", "4e", 0.1937, 0.2181, 0.473], ["N", "4e", 0.2707, 0.2311, 0.2505], ["N", "4e", 0.3258, 0.047, 0.2665], ["N", "4e", 0.402, 0.1614, 0.8355], ["N", "4e", 0.4615, 0.7198, 0.0954], ["N", "4e", 0.4916, 0.0398, 0.362]], "relaxed_in": "r²SCAN+rVV10", "starting_structure": "a measured one from the Crystallography Open Database"}, "ground_state": {"method": "r²SCAN+rVV10", "program": "dft", "energy_above_hull_meV_per_atom": 202, "magnetic_order": "none"}, "notes_on_the_results": {"notes": ["By Löwdin's projections, N3's p orbital along the axis of Vzz holds 1.79 electrons, and the two across it 1.17 each on average; N4's p orbital along the axis of Vzz holds 1.68 electrons, and the two across it 1.17 each on average; N6's p orbital along the axis of Vzz holds 1.48 electrons, and the two across it 1.07 each on average. These counts move charge from anions to cations, so they compare only between sites with like neighbours, and to about 0.03 electron. They can explain a change of tens of percent in a gradient, but no smaller one.", "The remaining notes are on the crystal's structure and ground state.", "Its volume ends 5% smaller than in the measured structure from which it began. The calculation leaves out thermal and zero-point expansion."]}, "run_times": {"this_property": ["r²SCAN+rVV10 single point with electric field gradients (68 atoms, 60 k-points): 30 s on 16 vCPUs (Intel Xeon).", "r²SCAN+rVV10 single point (68 atoms, 60 k-points): 59 s on 16 vCPUs (Intel Xeon).", "Together these used 24 vCPU-minutes."]}}